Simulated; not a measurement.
{"formula": "La2Ag2O2TeSe", "space_group": "P4mm", "property": "point defect", "of": {"defect": "interstitial H"}, "method": {"name": "HSE06 supercell at one k-point, with the atoms held where r²SCAN left them after a search in PBEsol, and corrected for its size", "program": "VASP 6.6.1, with our DFT code for the band gap and the permittivities, and pydefect 0.10.1 for the correction", "known_error": "Hydrogen's levels were 0.09 eV from measured ones on average in eight semiconductors."}, "notes": ["Charges from +1 to −1 were calculated, in a supercell of 64 atoms whose images lie 11.8 Å apart. There, at one mean-value k-point, away from Γ, VASP relaxed twelve defect structures with PBEsol, and then, with r²SCAN, the best at each charge that the defect held. A relaxation stops, often at its first step in the second functional, once it is predicted to gain under 4 meV more in the first or 8 meV in the second, and that gain is counted. One that runs out of steps may have up to 50 meV left. The size correction (after Kumagai and Oba) uses a static permittivity of 17 to 23 by axis.", "Only its likeliest places were calculated, so a lower one may have been missed. Only the nearest neighbours are listed, so longer bonds may be left out.", "The remaining notes are on the crystal's structure and ground state.", "r²SCAN puts Cu's and Ag's filled d levels too high, so such a compound's gap is typically 0.6 to 1.1 eV too narrow, and can close.", "With spin–orbit coupling a gap in r²SCAN is usually too narrow, so it needn't be nearer the real one than the gap without."], "caution": "Some of these results are doubtful; see the notes after them.", "structure": {"cell": {"a": 4.183, "c": 9.701}, "sites": [["Ag", "2c", 0.5, 0, 0], ["La", "1a", 0, 0, 0.3555], ["La", "1b", 0.5, 0.5, 0.5995], ["O", "2c", 0.5, 0, 0.4788], ["Te", "1a", 0, 0, 0.7943], ["Se", "1b", 0.5, 0.5, 0.1888]], "relaxed_in": "r²SCAN", "starting_structure": "a calculated one from the Open Quantum Materials Database"}, "values": {"host_band_gap_eV": 2.05, "stable_charges": null, "transition_levels": [{"charges": "+1/-1", "above_valence_band_eV": null, "below_conduction_band_eV": null}]}, "ground_state": {"method": "r²SCAN", "program": "our DFT code", "energy_above_hull_meV_per_atom": 3, "magnetic_order": "none"}, "notes_on_the_results": {"notes": ["VASP then ran HSE06 on two of the defect's structures and on the perfect cell, with the atoms held. Those are the states that were stable in r²SCAN or might become so, and the hybrid hasn't tested any other charge. The valence-band top is the perfect cell's highest level, moved by r²SCAN's step from its k-point to the true top, and the gap of 2.0 eV is HSE06's by our DFT code. These values leave out spin–orbit coupling, which narrows the ground state's gap by 0.19 eV.", "As the Fermi level rises through the gap, the defect's charge seems to go from +1 to −1. (+1/−1) isn't settled: at a charge of 0, the search for a trapped electron found only one that has at most a quarter of its orbital on any one atom, and whose depth this method can't give. Whatever that state's energy, the charges +1 and −1 cross 1.14 eV above the valence-band top and 0.90 eV below the conduction-band bottom, so the donor level is at least that deep. The charge of −1 may not be stable at all, since the state at a charge of 0 may lie lower.", "Counting from the valence-band top, the study from r²SCAN's energies, in the same gap, has (+1/−1) unsettled at 1.07 eV.", "At a charge of +1, it has 1 O at 0.99 Å. At a charge of −1, it has 4 Ag at 2.20 to 2.36 Å and 1 La at 2.34 Å."]}, "run_times": {"this_property": ["Our DFT code, r²SCAN single point (8 atoms, 64 k-points): 11 s on 4 vCPUs (AMD EPYC).", "Our DFT code, HSE06 single point with band energies (8 atoms, 64 k-points, bands at 1 k-point): 46 s on 16 vCPUs (AMD EPYC).", "Our DFT code, r²SCAN single point with band energies (8 atoms, 147 k-points, bands at 4 k-points): 12 s on 4 vCPUs (AMD EPYC).", "Our DFT code, r²SCAN DFPT Γ-point phonons, permittivity and Born charges with their ground state (8 atoms, 100 k-points, further k-points of its own for the field's response): 39 s on 16 vCPUs (AMD EPYC).", "pydefect, finite-size charge corrections, 21 runs: 2 to 3 s each on 4 vCPUs, summing to 46 s.", "Its runs, timed or not, include those on the perfect crystal, and the semilocal search for the defect's structures."]}}